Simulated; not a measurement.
{"formula": "CuAlSeS", "space_group": "I2_12_12_1", "property": "self-trapping of a carrier as a small polaron", "of": {"carrier": "hole"}, "method": {"name": "r²SCAN supercell at one k-point, searched from several distortions in PBEsol, with the carrier's self-interaction avoided by taking its energy from an orbital of the distorted, neutral cell and its forces from a run with a twentieth of it", "program": "VASP 6.6.1, with our DFT code for the permittivities", "known_error": "In 34 cases in oxides and halides, of which only three were free holes, it agreed with measurement on whether a carrier traps itself."}, "notes": ["A starting distortion around a single atom was calculated for Cu, Se and S, and for no other element.", "The remaining notes are on the crystal's structure and ground state.", "r²SCAN puts Cu's and Ag's filled d levels too high, so such a compound's gap is typically 0.6 to 1.1 eV too narrow, and can close."], "values": {"trapping_energy_eV": 0.0}, "structure": {"cell": {"a": 5.447, "b": 5.436, "c": 10.765}, "sites": [["Cu", "4c", 0, 0.25, 0.1395], ["Al", "4c", 0, 0.25, 0.6297], ["Se", "4b", 0.25, 0.4978, 0], ["S", "4a", 0.2614, 0, 0.25]], "relaxed_in": "r²SCAN", "starting_structure": "a calculated one from the Materials Project"}, "ground_state": {"method": "r²SCAN", "program": "our DFT code", "energy_above_hull_meV_per_atom": 9, "magnetic_order": "none"}, "notes_on_the_results": {"notes": ["The supercell has 48 atoms, and its images lie 10.2 Å apart. In that cell, at one mean-value k-point, away from Γ, VASP relaxed six starting distortions with PBEsol, in which none bound the hole, and then the likeliest of them with r²SCAN. In r²SCAN, at that k-point, the undistorted cell's highest filled orbital is 69% on Cu, 17% on Se and 14% on S, counting only what lies within spheres about the atoms.", "No self-trapped hole was found. From the likeliest starting structure it spread too far to count as localised in both functionals, even when the forces that it exerts on the atoms were artificially increased. So the trapping energy is given as 0. A large polaron, wider than the cell, isn't ruled out."]}, "run_times": {"this_property": ["Our DFT code, r²SCAN single point (8 atoms, 72 k-points): 6 s on 4 vCPUs (AMD EPYC 9R45).", "Our DFT code, r²SCAN DFPT Γ-point phonons, permittivity and Born charges with their ground state (8 atoms, 96 k-points, further k-points of its own for the field's response): 32 s on 16 vCPUs (AMD EPYC)."]}}